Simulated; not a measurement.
{"formula": "Y2Mg2Zn15", "space_group": "R-3m", "property": "optical response and colour of a metal", "method": {"name": "r²SCAN", "program": "dft", "known_error": "In our tests on 21 metals, its reflectance near 633 nm missed the measured one by 4 percentage points in the median, but by 19 to 28 in copper, TiN and AuAl₂, and in an earlier test by 38 in VN."}, "notes": ["The spectrum is that of independent particles, without local fields or spin–orbit coupling. The free electrons' damping isn't calculated, but taken as 0.1 eV. The transitions between bands are smeared by 0.1 eV, and their lifetimes, which would smooth peaks and dips, are left out.", "A reflectance is a flat surface's at normal incidence, and the colour is that of its mirror reflection in daylight. They and ε are means over polarisations. The film is free-standing and has that mean ε, and the sunlight is AM1.5G. The sphere is far smaller than the wavelength, and a value for a range is a mean over photon energy. The dip is the lowest clear local minimum from 390 to 750 nm, and its place is only rough.", "The lowest plasmon is taken as the first energy at which ε₁ rises through zero with an ε₂ under 2, or under 5 if that zero is sharp. The strongest peak of energy loss can lie far higher. Over 8 eV ε₁ often grazes zero, so the plasmon can be many eV wide, and another zero could have counted. Its energy hasn't been tested against measurement."], "values": {"unscreened_plasma_energy_of_free_electrons_eV": 4.33, "least_unscreened_plasma_energy_over_polarisations_eV": 4.21, "polarisation_of_plasmon_and_onset": "none, as they are those of the mean ε", "lowest_plasmon_eV": 12.53, "interband_onset_eV": null, "reflectance_percent": {"450 nm": 69, "550 nm": 65, "633 nm": 62, "650 nm": 62}, "permittivity_at_633_nm": {"ε1": -1.5, "ε2": 34}, "dip_in_reflectance": {"wavelength_nm": 700, "reflectance_percent": 61}, "interband_ε2": {"0.5 eV": 101, "0.75 eV": 59, "1 eV": 40, "1.25 eV": 38, "1.5 eV": 33, "2 eV": 33, "3 eV": 18, "5 eV": 4.9}, "plasmonic_quality_−ε1/ε2_at_633_nm": 0.04, "colour_CIELAB": {"L*": 84, "a*": -1, "b*": -3, "C*": 3}, "sunlight_absorbed_by_an_opaque_piece_percent": 33, "daylight_through_a_10_nm_film_percent": 12, "width_of_hyperbolic_range_eV": 0.0, "absorption_of_a_small_sphere_in_water_um2_per_um3": {"400 to 700 nm": 9.1, "700 to 1350 nm": 4.0}, "mean_interband_ε2_from_800_to_2500_nm": 49}, "structure": {"cell": {"a": 8.967, "c": 13.132}, "sites": [["Y", "6c", 0, 0, 0.3424], ["Mg", "6c", 0, 0, 0.1039], ["Zn", "9d", 0.5, 0, 0.5], ["Zn", "18f", 0.2963, 0, 0], ["Zn", "18h", 0.1615, 0.8385, 0.4849]], "relaxed_in": "r²SCAN", "starting_structure": "a calculated one from the Alexandria database"}, "ground_state": {"method": "r²SCAN", "program": "dft", "energy_above_hull_meV_per_atom": 12, "magnetic_order": "none"}, "notes_on_the_results": {"notes": ["The free electrons' plasma energy is 4.33 eV (4.2 across c and 4.5 along c). The mean ε₁ first rises through zero at 1.73 eV, but with an ε₂ of 31 that is too damped to count as a plasmon. The lowest zero that is sharp, or has little loss, is the plasmon at 12.53 eV.", "The mean ε₂ of the transitions between bands is already over 1 at 0.3 eV, the lowest energy that is looked at, so no onset is given. A clear window, in which it stays under 1 just above the plasmon, is looked for only where the plasmon lies under 5 eV.", "At 633 nm, by axis, ε is 0.18 + 32i across c and −4.9 + 37i along c. Depending on the polarisation, it reflects 61% across c and 65% along c, a contrast of 4 points.", "The absorption of a small sphere of it in water has no strong, clear peak between 0.5 and 5 eV, but rises to 77 μm² per μm³ by 5 eV. The sphere's plasmon needs ε₁ near −3.5 and a small ε₂.", "From 1.40 eV to 1.76 eV, ε₁ is negative for one polarisation and positive for another, and that is the widest of several such stretches. But to count as hyperbolic it has to be larger in size than ε₂ in both, and no such range is 0.05 eV wide. Within that stretch it comes nearest at 1.52 eV, where ε is 1.2 + 33i across c and −15 + 34i along c."]}, "run_times": {"this_property": ["r²SCAN single point with independent-particle optics (19 atoms, 200 k-points, 215 bands, k·p interpolation between the k-points): 2.8 min on 4 vCPUs (AMD EPYC)."]}}